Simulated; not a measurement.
{"formula": "Nb2Ni3Rh3", "space_group": "Pmmm", "property": "Bader charges", "method": {"name": "r²SCAN, with Bader's analysis of the density", "program": "our DFT code", "known_error": "In our tests on over 100 crystals, our DFT code's and VASP's mean charges of an element differed by 0.01 e in the median, and by about 0.3 e at most, in perchlorates, where our DFT code's match a calculation with all the electrons."}, "notes": ["Sites are numbered by element in the order of the structure's list, and are given only where an element's atoms differ by 0.05 e or more.", "A Bader charge is not an oxidation state: in a salt it's usually smaller, and in an alloy it also counts how the atoms share the space.", "Our own script averages the atoms' charges, and gives any maximum of the density on a bond between two like atoms of a non-metal or metalloid to those atoms.", "Electrons between the atoms, as in an electride, count as an atom's unless the density has a maximum there."], "structure": {"cell": {"a": 3.794, "b": 3.802, "c": 7.39}, "sites": [["Nb", "2q", 0, 0, 0.2475], ["Ni", "1e", 0, 0.5, 0], ["Ni", "2t", 0.5, 0.5, 0.2466], ["Rh", "1b", 0.5, 0, 0], ["Rh", "1d", 0.5, 0, 0.5], ["Rh", "1g", 0, 0.5, 0.5]], "relaxed_in": "r²SCAN", "starting_structure": "a calculated one from the Alexandria database"}, "values": {"mean_charges_e": {"Nb": 1.4, "Ni": -0.26, "Rh": -0.67}, "charges_of_unlike_sites_e": {"Ni1": -0.31, "Ni2": -0.24, "Rh1": -0.77, "Rh2": -0.62, "Rh3": -0.63}, "mean_basin_volumes_Å3": {"Nb": 12.1, "Ni": 11.8, "Rh": 15.6}}, "ground_state": {"method": "r²SCAN", "program": "our DFT code", "energy_above_hull_meV_per_atom": 9, "magnetic_order": "none"}, "run_times": {"this_property": ["Our DFT code, r²SCAN single point with Bader charges (8 atoms, 810 k-points): 38 s on 4 vCPUs (AMD EPYC)."]}}